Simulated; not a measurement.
{"formula": "MoO3", "space_group": "Cmcm", "property": "refractive index and optical absorption", "method": {"name": "r²SCAN by independent particles, moved to HSE06's gap, without excitons, local fields, phonons or spin–orbit coupling", "program": "dft", "known_error": "In our tests on 54 crystals with direct gaps over 1.2 eV, it missed the refractive index measured below the gap by 3% on average, while Abbe numbers were about a quarter too high, and absorption near the edge was often only half the measured."}, "notes": ["The onsets share the error of HSE06's gap. In our tests on 25 oxides of early transition metals to which it gave 2 to 4 eV, HSE06 missed the measured gap, mostly an edge of absorption, by 0.4 eV on average, and was usually too wide.", "Coordinates of k are in the reciprocal axes of the conventional cell.", "The remaining notes are on the crystal's structure and ground state.", "A crystal with this formula and space group has been made, but this one began from another, predicted structure, and needn't have the same arrangement of atoms.", "The gap in r²SCAN is typically 20 to 30% too narrow, by our tests."], "caution": "The crystal's structure or ground state is in some doubt; see the notes after the results.", "values": {"refractive_index_at_long_wavelengths": 2.3, "electronic_permittivity": 5.28, "refractive_index_at_589_nm": 2.42, "refractive_index_at_589_nm_by_polarisation": {"along a": 2.46, "along b": 2.25, "along c": 2.53}, "birefringence_at_long_wavelengths": 0.221, "birefringence_at_589_nm": 0.285, "abbe_number": 14, "onset_of_direct_absorption_at_1_per_μm_eV": 3.66, "onset_above_band_gap_eV": 0.9, "onset_of_direct_absorption_at_10_per_μm_eV": 3.84, "direct_absorption_at_589_nm_per_μm": 0, "efficiency_of_an_ideal_solar_cell_0.5_μm_thick_by_direct_absorption_percent": 1.0}, "measured": ["Measured on MoO3 (Pnma): electronic permittivity 5.31.", "Measured on MoO3 (Pnma): electronic permittivity 5.7.", "Measured on MoO3 (Pnma): refractive index 2.3."], "structure": {"cell": {"a": 5.577, "b": 5.627, "c": 7.285}, "sites": [["Mo", "4c", 0, 0.0843, 0.25], ["O", "4a", 0, 0, 0], ["O", "8g", 0.2414, 0.2761, 0.25]], "relaxed_in": "r²SCAN", "starting_structure": "a guess, made by putting other elements into another crystal's structure, and relaxing or resizing it with learned potentials"}, "ground_state": {"method": "r²SCAN", "program": "dft", "energy_above_hull_meV_per_atom": 5, "magnetic_order": "none"}, "notes_on_the_results": {"notes": ["Every transition is moved up by 0.88 eV, which makes the least direct gap 2.83 eV, as in HSE06. The band gap in HSE06 is 2.76 eV, and without phonons nothing is absorbed between the two.", "The transition across r²SCAN's least direct gap, at the zone-boundary point k = (0.5, 0.5, 0), is weak: its Kane energy 2|p|²/m is 0.02 eV, as a mean over polarisations (0.00 along a, 0.05 along b and 0.00 along c). The first transition at that point whose mean Kane energy is 1 eV or more lies 1.02 eV higher.", "Direct absorption that is under 1 per μm, but can still matter in a thick piece, begins at the least direct gap of 2.83 eV.", "Some polarisation reaches 1 per μm at 3.64 eV, and at 4.08 eV all of them do, a spread of 0.45 eV. By axis, it is first reached at 4.01 eV along a, 4.08 eV along b and 3.64 eV along c.", "Up to 10 eV, the mean ε₂, smoothed, has peaks of 11 at 5.7 eV and 5.1 at 9.3 eV.", "Sunlight (AM1.5G) offers 3.5 mA/cm² above the band gap of 2.76 eV, of which a film 500 nm thick on a mirror, with no reflection at its front, absorbs 0.4 by direct transitions. With only the radiative loss of a perfect absorber with that gap, a film's efficiency would be 1.0%.", "The remaining notes are on the crystal's structure and ground state.", "The crystal lies 5 meV per atom above another structure of this formula, one built by analogy with a form of WO₃, in space group P-1."]}, "run_times": {"this_property": ["HSE06 single point with band energies (8 atoms, 72 k-points, bands at 3 k-points): 9 s on 16 vCPUs (AMD EPYC).", "r²SCAN single point with independent-particle optics, 2 runs (8 atoms, 144 k-points): 5 s (1 k-point for the optics, 23 empty bands) and 64 s (35 empty bands) on 4 vCPUs (AMD EPYC).", "Together these used 7.0 vCPU-minutes."]}}